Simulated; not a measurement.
{"formula": "Sc3HfIn", "space_group": "P2_1/m", "property": "magnetic ground state among collinear orders", "method": {"name": "r²SCAN", "program": "dft", "known_error": "On metals with no moment on V to Ni or in an f shell in our tests, it told rightly whether a magnet has a net moment or is an antiferromagnet in 4 of 7, gave moments to 7 of 18 that have no magnetic order, and made weak magnets' moments several times too large. Its competing phases and elements may have used any of our builds. Put on one zero, their energies agreed within 0.13 meV per atom in nine of ten, but about one magnetic run in fifty ended in another state."}, "notes": ["The moments are spins alone, and a site's is that within a sphere whose radius is about 0.4 of its atom's shortest bond.", "A label such as Sc1 counts that element's sites, in the structure's order.", "The values with spin–orbit coupling rest on a further run, with no atom moved and the spins started along c. All the others leave it out.", "r²SCAN can give a metal moments that are too large, or that the real one lacks, and can choose the wrong order."], "caution": "Some of these results are doubtful; see the notes after them.", "structure": {"cell": {"a": 5.653, "b": 5.097, "c": 8.379, "beta": 107.94}, "sites": [["Sc", "2e", 0.1433, 0.25, 0.098], ["Sc", "2e", 0.3323, 0.25, 0.4997], ["Sc", "2e", 0.7502, 0.25, 0.2835], ["Hf", "2e", 0.5071, 0.25, 0.8932], ["In", "2e", 0.9151, 0.25, 0.6949]], "relaxed_in": "r²SCAN", "starting_structure": "a calculated one from the Alexandria database"}, "values": {"magnetic_order": "antiferromagnetic", "kind_of_order_is_decided_in_this_method": false, "net_moment_μB_per_formula_unit": 0.0, "site_moments_μB": {"Sc1": [0.04, -0.04], "Sc2": [0.42, -0.42], "Sc3": [0.33, -0.33], "Hf": [0.25, -0.25], "In": [0.05, -0.05]}, "with_spin_orbit": {"sizes_of_spin_moments_μB": {"Sc": {"from": 0.04, "to": 0.41}, "Hf": 0.23}}, "without_it_on_the_same_k_points": {"sizes_of_spin_moments_μB": {"Sc": {"from": 0.04, "to": 0.42}, "Hf": 0.24}}, "list_of_orders": [{"order": "the ground state's order (spins opposed in all of the Hf–Hf pairs at 3.13 Å, none of the Hf–Sc2 pairs at 3.14 Å, none of the Sc2–Sc2 pairs at 3.18 Å and none at 4.54 Å)", "energy_meV_per_magnetic_atom": -1.7}, {"order": "parallel spins", "energy_meV_per_magnetic_atom": 0}, {"order": "spins opposed in all of the Sc2–Sc2 pairs at 3.18 Å, all of the Sc1–Sc3 pairs at 3.30 Å and none of the Sc2–Sc2 pairs at 4.54 Å (0.1 μB on Hf)", "energy_meV_per_magnetic_atom": 7.7}]}, "ground_state": {"method": "r²SCAN", "program": "dft", "energy_above_hull_meV_per_atom": 76}, "notes_on_the_results": {"notes": ["By their coarse meshes of k-points, the list's energies can be several meV off.", "The magnetic order is undecided, since the lowest states are too close to rank with confidence. One of them has a net moment of 1.6 μB per formula unit, and the values are for another. Spins are parallel out to 3.08 Å, and opposed in all of the Hf–Hf pairs at 3.13 Å and in all of the Hf–Sc3 pairs at 3.13 Å.", "This is the lowest state found from 35 collinear starts. The list's distances and energies, per magnetic atom, are from rougher runs with fewer k-points, on the structure relaxed from parallel spins. With the full k-points, and relaxed only where that promised a gain, this state lies 1.4 meV per magnetic atom below parallel spins. Relaxing this order promised next to no gain, so its structure is the one to which the parallel start relaxed. The list leaves out further states, from +11.2 up. The atoms that count as magnetic here are 2/3 of the Sc and all of the Hf."]}}